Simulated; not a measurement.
{"formula": "Ca2ZrIr3", "space_group": "P6_3/mmc", "property": "electron–phonon coupling and superconductivity", "method": {"name": "Harmonic phonons and their coupling to the electrons by linear response in r²SCAN, without spin–orbit coupling, and then the isotropic Eliashberg equations, with an assumed μ* of 0.13, the conventional value (arXiv:cond-mat/9604124), which we take at the phonons' root mean square energy", "program": "dft", "known_error": "In our tests on 39 superconductors it gave 0.3 to 5.5 times the measured transition temperature, and typically 1.3 times, on 20 its λ was typically 1.5 times the value inferred from experiment, and a few metals that hardly superconduct, or don't, got transitions of up to 12 K."}, "notes": ["The mesh of phonons stands for a supercell 11 Å wide. The electrons' smearing of 0.4 eV, with which the phonons were calculated, can hide a weak charge-density wave. For the sums over the Fermi surface, the phonons and their coupling were interpolated onto a much denser mesh.", "Our own script gets the gap at 0 K, which is Δ and not 2Δ, from the isotropic transition by Mitrović's fit, the coherence length from that gap, and the penetration depth from λ and the plasma energy, as means over directions for a crystal without defects."], "caution": "Some of these results are doubtful; see the notes after them.", "values": {"electron_phonon_coupling_lambda": 1.98, "lambda_by_the_element_that_moves": {"Ca": 0.12, "Zr": 0.12, "Ir": 1.74}, "three_lowest_branches_share_of_lambda_percent": 46, "most_strongly_coupled_share_of_the_zone_that_gives_half_of_lambda_percent": 33, "superconducting_temperature_K": 13, "superconducting_temperature_at_other_mu_star_K": {"0.10": 15, "0.16": 12}, "superconducting_temperature_anisotropic_K": 15, "superconducting_temperature_by_mcmillans_formula_K": 12, "superconducting_temperature_by_allen_and_dynes_formula_K": 14, "superconducting_gap_meV": 2.7, "gap_spread_percent": 95, "london_penetration_depth_nm": 90, "coherence_length_nm": 9.0, "sommerfeld_coefficient_with_phonon_enhancement_mJ_per_K2_per_mol_of_formula_units": 37, "states_of_both_spins_at_fermi_level_per_eV_per_atom": 0.88, "plasma_energy_eV": 3.8, "root_mean_square_fermi_speed_1e6_m_per_s": 0.35, "coupling_weighted_logarithmic_mean_phonon_energy_meV": 7.8, "coupling_weighted_root_mean_square_phonon_energy_meV": 9.3, "lambda_times_mean_square_phonon_energy_meV2": 170, "phonon_energy_below_which_half_of_lambda_lies_meV": 6.9, "highest_phonon_energy_meV": 32}, "structure": {"cell": {"a": 5.716, "c": 8.215}, "sites": [["Ca", "4f", "1/3", "2/3", 0.0702], ["Zr", "2a", 0, 0, 0], ["Ir", "6h", 0.8232, 0.6464, 0.25]], "relaxed_in": "r²SCAN", "starting_structure": "a guess, made by putting other elements into another crystal's structure, and relaxing or resizing it with learned potentials"}, "ground_state": {"method": "r²SCAN", "program": "dft", "energy_above_hull_meV_per_atom": 0, "magnetic_order": "none"}, "notes_on_the_results": {"notes": ["The density of states is averaged over much less than 0.1 eV, and a mean over that range differs from it.", "The anisotropic transition temperature is from equations that let the gap vary over the Fermi surface, and follow the density of states away from the Fermi level. At a quarter of that temperature, the middle 90% of the states at the Fermi level have gaps of 1.15 to 3.81 meV, a spread of 95% of their mean.", "With an eighth of the points on the mesh for the Fermi surface, λ comes out 3% lower, and the transition 0.3 K lower. The full mesh's density of states is within 3% of the converged one. The phonons' own mesh wasn't refined.", "Its λ is over 1.3, and one so large is often overstated. In our test, three compounds with one got about two to four times the λ that measurements give. The Fermi level lies on a narrow peak, where the density of states is 33% above its mean over about 0.2 eV either way. The smeared phonons don't feel that peak, and scattering would wash it out, so λ may be too high. Spin–orbit coupling is left out, which may matter with Ir."]}, "run_times": {"this_property": ["r²SCAN single point, 2 runs (12 atoms): 7 s (48 k-points) and 26 s (486 k-points) on 4 vCPUs (Intel Xeon).", "r²SCAN relaxation (12 atoms, 245 k-points, 2 steps): 9 s on 16 vCPUs (Intel Xeon).", "r²SCAN DFPT electron–phonon coupling with its ground state, Boltzmann resistivity and Eliashberg equations (12 atoms, 6×6×6 k-mesh, 2×2×2 q-mesh, 14×14×14 fine k- and q-mesh): 21 min on 60 vCPUs (Intel Xeon).", "Together these used 21 vCPU-hours."]}}